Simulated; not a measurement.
{"formula": "CsPtO2", "space_group": "Cmcm", "property": "refractive index and optical absorption", "method": {"name": "r²SCAN+rVV10 by independent particles, moved to HSE06's gap, without excitons, local fields, phonons or spin–orbit coupling", "program": "dft", "known_error": "We have no test on magnets, and in our tests on 54 other crystals with direct gaps over 1.2 eV, it missed the refractive index measured below the gap by 3% on average."}, "notes": ["Spin–orbit coupling, which is left out, may change the gap and this spectrum.", "The onsets share the error of HSE06's gap. We have no test on such magnets, and in our tests on 44 magnetic insulators of 3d metals HSE06 missed the measured gap by 0.7 eV on average.", "The remaining notes are on the crystal's structure and ground state.", "r²SCAN+rVV10 can choose the wrong magnetic order, or give one to a crystal that really has none."], "caution": "Some of these results are doubtful; see the notes after them.", "values": {"refractive_index_at_long_wavelengths": 2.43, "electronic_permittivity": 6.57, "refractive_index_at_589_nm": 1.67, "refractive_index_at_589_nm_by_polarisation": {"along a": 1.72, "along b": 2.05, "along c": 1.2}, "birefringence_at_long_wavelengths": 1.846, "birefringence_at_589_nm": 0.852, "abbe_number": null, "onset_of_direct_absorption_at_1_per_μm_eV": 1.65, "onset_above_band_gap_eV": 0.01, "onset_of_direct_absorption_at_10_per_μm_eV": 1.65, "direct_absorption_at_589_nm_per_μm": 33, "efficiency_of_an_ideal_solar_cell_0.5_μm_thick_by_direct_absorption_percent": 29.7}, "structure": {"cell": {"a": 5.104, "b": 12.312, "c": 6.063}, "sites": [["Cs", "4c", 0, 0.1915, 0.25], ["Pt", "4c", 0, 0.4971, 0.25], ["O", "8f", 0, 0.3982, 0.5056]], "relaxed_in": "r²SCAN+rVV10", "starting_structure": "a calculated one from the Alexandria database"}, "ground_state": {"method": "r²SCAN+rVV10", "program": "dft", "energy_above_hull_meV_per_atom": 42, "magnetic_order": "antiferromagnetic"}, "notes_on_the_results": {"notes": ["Every transition is moved up by 1.02 eV, which makes the least direct gap 1.65 eV, as in HSE06. That is also its band gap, to within 0.02 eV.", "The transition across r²SCAN+rVV10's least direct gap is weak: its Kane energy 2|p|²/m is 0.31 eV, as a mean over polarisations (0.01 along a, 0.01 along b and 0.92 along c). Several states lie at each end, and the Kane energy is summed over those at one end. No transition at that point up to 3.0 eV higher has a mean Kane energy of 1 eV. But absorption is strong just above that gap, so the transition across the least direct gap doesn't describe the edge.", "Some polarisation reaches 1 per μm at 1.65 eV, and each has done so by 2.49 eV. But they don't all reach it at once until 3.85 eV. By axis, it is first reached at 1.66 eV along a, 1.66 eV along b and 1.65 eV along c.", "Up to 9 eV, the mean ε₂, smoothed by 0.1 eV, has peaks of 24 at 1.7 eV, 1.7 at 5.0 eV, 6.4 at 6.9 eV and 3.6 at 8.6 eV.", "Light of 589 nm lies above the direct gap, so the index there is the real part of a complex one, which we haven't tested and which can change fast with the wavelength. The mean index doesn't rise from 656 nm to 486, where it is 2.02 and 1.38, so it has no Abbe number.", "The mean indices, the absorption, its onsets and the efficiency are from n and k averaged over the three principal polarisations, whose permittivities are the eigenvalues of the complex tensor. The electronic permittivity is the mean of those eigenvalues in the static limit, and so needn't be the mean index squared. At 589 nm the three polarisations have indices of 1.22, 1.72 and 2.06, and coefficients 4πk/λ of 98, 0.45 and 0.99 per μm. The calculated state has less symmetry than the space group, so the principal polarisations aren't those that the space group singles out, and this spectrum is that of one domain. The onsets that are given for single polarisations are for linear ones, which needn't be these. Where the polarisations differ much, a real film or powder can be far from their mean, depending on its grains' size and orientation. For the first polarisation, ε₁ is negative, and a flat face would reflect 81% of the light, so the coefficient says how fast light dies away inside the crystal, and not how much of a beam is absorbed. Strong transitions at lower photon energies push at least one polarisation's ε₁ near or below zero there. Local fields and those transitions' lifetimes would move and weaken that resonance, so the values at this wavelength are only rough.", "Sunlight (AM1.5G) offers 24.3 mA/cm² above the band gap of 1.64 eV, of which a film 500 nm thick on a mirror, with no reflection at its front, absorbs 24.0. With only the radiative loss of a perfect absorber with that gap, a film's efficiency would be 29.7%. That is as uncertain as the absorption near the edge.", "The shift exceeds the gap that it corrects, so the strength of the absorption near the edge is uncertain. Where that absorption is strong, the index is uncertain too, even at long wavelengths. In a magnet one shift for all transitions is crude, and those within an ion's own shell, which colour many such crystals, are missing. Its magnetic order, with its orbitals, has less symmetry than the given structure, and so adds to any difference between polarisations. Domains, or warmth, would average that part out. If p, d or f levels of Pt form a band edge, spin–orbit coupling mixes them, which can brighten a weak or forbidden transition, though not one that parity forbids, and can shrink the spread between polarisations.", "The order of its spins splits polarisations that the given structure makes alike, so the spread of the onsets is unsure, and the birefringence may owe something to that order.", "The remaining notes are on the crystal's structure and ground state.", "In its magnetic order, a distortion strains the crystal by up to 0.7% and shifts atoms by up to 0.01 Å, which is averaged out in the structure that is given.", "Where a spin is spread over several atoms, as here, the gap in r²SCAN+rVV10 was typically about half of HSE06's in our tests."]}, "run_times": {"this_property": ["HSE06 single point with band energies (16 atoms, 24 k-points, bands at 10 k-points, spin-polarised): 50 s on 16 vCPUs (Intel Xeon).", "r²SCAN+rVV10 single point with independent-particle optics (16 atoms, 144 k-points, 169 bands, k·p interpolation between the k-points, spin-polarised): 96 s on 16 vCPUs (Intel Xeon).", "r²SCAN+rVV10 single point with independent-particle optics (16 atoms, 144 k-points, 1 k-point for the optics, 44 empty bands, spin-polarised): 39 s on 16 vCPUs (AMD EPYC).", "Together these used 49 vCPU-minutes."]}}